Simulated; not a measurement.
{"formula": "SrRu2Ge3", "space_group": "Cmcm", "property": "optical response and colour of a metal", "method": {"name": "r²SCAN", "program": "dft", "known_error": "In our tests on 21 metals, its reflectance near 633 nm missed the measured one by 4 percentage points in the median, but by 19 to 28 in copper, TiN and AuAl₂, and in an earlier test by 38 in VN."}, "notes": ["The spectrum is that of independent particles, without local fields or spin–orbit coupling. The free electrons' damping isn't calculated, but taken as 0.1 eV. The transitions between bands are smeared by 0.1 eV, and their lifetimes, which would smooth peaks and dips, are left out.", "A reflectance is a flat surface's at normal incidence, and the colour is that of its mirror reflection in daylight. They and ε are means over polarisations. The film is free-standing and has that mean ε, and the sunlight is AM1.5G. The sphere is far smaller than the wavelength, and a value for a range is a mean over photon energy.", "The lowest plasmon is taken as the first energy at which ε₁ rises through zero with an ε₂ under 2, or under 5 if that zero is sharp. The strongest peak of energy loss can lie far higher. Over 8 eV ε₁ often grazes zero, so the plasmon can be many eV wide, and another zero could have counted. Its energy hasn't been tested against measurement."], "values": {"unscreened_plasma_energy_of_free_electrons_eV": 3.76, "least_unscreened_plasma_energy_over_polarisations_eV": 3.57, "polarisation_of_plasmon_and_onset": "none, as they are those of the mean ε", "lowest_plasmon_eV": 16.84, "interband_onset_eV": null, "reflectance_percent": {"450 nm": 41, "550 nm": 45, "633 nm": 50, "650 nm": 51}, "permittivity_at_633_nm": {"ε1": -2.1, "ε2": 13}, "interband_ε2": {"0.5 eV": 63, "0.75 eV": 49, "1 eV": 36, "1.25 eV": 24, "1.5 eV": 17, "2 eV": 12, "3 eV": 8.9, "5 eV": 8.9}, "plasmonic_quality_−ε1/ε2_at_633_nm": 0.16, "colour_CIELAB": {"L*": 73, "a*": 2, "b*": 5, "C*": 5}, "sunlight_absorbed_by_an_opaque_piece_percent": 45, "daylight_through_a_10_nm_film_percent": 36, "width_of_hyperbolic_range_eV": 0.0, "absorption_of_a_small_sphere_in_water_um2_per_um3": {"400 to 700 nm": 20, "700 to 1350 nm": 7.3}, "mean_interband_ε2_from_800_to_2500_nm": 36}, "structure": {"cell": {"a": 10.184, "b": 7.596, "c": 5.727}, "sites": [["Sr", "4c", 0, 0.1578, 0.25], ["Ru", "8e", 0.3064, 0, 0], ["Ge", "4c", 0, 0.5698, 0.25], ["Ge", "8g", 0.1887, 0.7901, 0.25]], "relaxed_in": "r²SCAN", "starting_structure": "a calculated one from the Alexandria database"}, "ground_state": {"method": "r²SCAN", "program": "dft", "energy_above_hull_meV_per_atom": 108, "magnetic_order": "none"}, "notes_on_the_results": {"notes": ["The free electrons' plasma energy is 3.76 eV (3.6 along a, 3.8 along b and 3.9 along c). The mean ε₁ first rises through zero at 2.33 eV, but with an ε₂ of 11 that is too damped to count as a plasmon. The lowest zero that is sharp, or has little loss, is the plasmon at 16.84 eV.", "Up to 8 eV, the mean ε₂ of the transitions between bands has a local peak of 10 at 6.0 eV. It is already over 1 at 0.3 eV, the lowest energy that is looked at, so no onset is given. A clear window, in which it stays under 1 just above the plasmon, is looked for only where the plasmon lies under 5 eV.", "At 633 nm, by axis, ε is −1.7 + 12i along a, −7.2 + 16i along b and 2.5 + 11i along c. Depending on the polarisation, it reflects 48% along a, 61% along b and 40% along c, a contrast of 20 points by the unrounded values.", "The absorption of a small sphere of it in water has no strong, clear peak between 0.5 and 5 eV. The sphere's plasmon needs ε₁ near −3.5 and a small ε₂.", "From 1.61 eV to 3.22 eV, ε₁ is negative for one polarisation and positive for another, and that is the widest of several such stretches. But to count as hyperbolic it has to be larger in size than ε₂ in both, and no such range is 0.05 eV wide. Within that stretch it comes nearest at 2.84 eV, where ε is 1.5 + 8.1i along a, −3.8 + 10i along b and 5.3 + 8.3i along c."]}, "run_times": {"this_property": ["r²SCAN single point with independent-particle optics (12 atoms, 288 k-points, 144-point k-mesh for the optics, 181 bands, k·p interpolation between the k-points): 3.8 min on 4 vCPUs (Intel Xeon)."]}}